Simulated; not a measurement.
{"formula": "SrAg2SiSe3S", "space_group": "P1", "property": "refractive index and optical absorption", "method": {"name": "r²SCAN+rVV10 by independent particles, moved to HSE06's gap, without excitons, local fields, phonons or spin–orbit coupling", "program": "dft", "known_error": "In our tests on 54 crystals with direct gaps over 1.2 eV, it missed the refractive index measured below the gap by 3% on average, while Abbe numbers were about a quarter too high, and absorption near the edge was often only half the measured."}, "notes": ["The onsets share the error of HSE06's gap. In our tests on 80 compounds of Cu or Ag, HSE06 missed the measured gap by 0.35 eV on average, and was usually too narrow.", "Coordinates of k are in the reciprocal axes of the conventional cell.", "The remaining notes are on the crystal's structure and ground state.", "r²SCAN+rVV10 puts Cu's and Ag's filled d levels too high, so such a compound's gap is typically 0.6 to 1.1 eV too narrow, and can close."], "caution": "Some of these results are doubtful; see the notes after them.", "values": {"refractive_index_at_long_wavelengths": 2.55, "electronic_permittivity": 6.5, "refractive_index_at_589_nm": 2.76, "refractive_index_at_589_nm_by_polarisation": {"at 48° from b": 2.6, "at 53° from c": 2.8, "at 55° from c": 2.87}, "birefringence_at_long_wavelengths": 0.198, "birefringence_at_589_nm": 0.274, "abbe_number": null, "onset_of_direct_absorption_at_1_per_μm_eV": 2.5, "onset_above_band_gap_eV": 1.36, "onset_of_direct_absorption_at_10_per_μm_eV": 3.17, "direct_absorption_at_589_nm_per_μm": 0.28, "efficiency_of_an_ideal_solar_cell_0.5_μm_thick_by_direct_absorption_percent": 7.3}, "structure": {"cell": {"a": 6.233, "b": 6.305, "c": 6.322, "alpha": 104, "beta": 111.96, "gamma": 112.37}, "sites": [["Ag", "1a", 0, 0, 0], ["Ag", "1a", -0.0006, 0.4004, 0.3718], ["Sr", "1a", 0.4974, 0.1866, 0.6751], ["Si", "1a", 0.511, 0.6871, 0.1769], ["Se", "1a", 0.1223, 0.3383, 0.8258], ["Se", "1a", 0.4977, 0.0355, 0.1466], ["Se", "1a", 0.5112, 0.6632, 0.5309], ["S", "1a", 0.8655, 0.7065, 0.1944]], "relaxed_in": "r²SCAN+rVV10", "starting_structure": "a calculated one from the Open Quantum Materials Database"}, "ground_state": {"method": "r²SCAN+rVV10", "program": "dft", "energy_above_hull_meV_per_atom": 17, "magnetic_order": "none"}, "notes_on_the_results": {"notes": ["Every transition is moved up by 0.51 eV, which makes the least direct gap 1.53 eV, as in HSE06. The band gap in HSE06 is 1.14 eV, and without phonons nothing is absorbed between the two.", "The transition across r²SCAN+rVV10's least direct gap, at the zone-boundary point k = (−0.5, 0.5, 0.5), is weak: its Kane energy 2|p|²/m is 0.06 eV, as a mean over polarisations. The first transition at that point whose mean Kane energy is 1 eV or more lies 1.56 eV higher.", "Direct absorption that is under 1 per μm, but can still matter in a thick piece, begins at the least direct gap of 1.53 eV.", "Some polarisation reaches 1 per μm at 2.37 eV, and at 2.62 eV all of them do, a spread of 0.25 eV. The first polarisation lies at 54° from c and the last nearly perpendicular to the ab plane, 89° apart.", "Up to 9 eV, the mean ε₂, smoothed, has peaks of 9.5 at 4.9 eV and 8.8 at 6.1 eV.", "Light of 589 nm lies above the direct gap, so the index there is the real part of a complex one, which we haven't tested and which can change fast with the wavelength. The mean index rises by 0.2016 from 656 to 486 nm, for an Abbe number of 8.7, which doesn't count, since the crystal absorbs at or near those wavelengths.", "Sunlight (AM1.5G) offers 42.9 mA/cm² above the band gap of 1.14 eV, of which a film 500 nm thick on a mirror, with no reflection at its front, absorbs 9.8 by direct transitions. With only the radiative loss of a perfect absorber with that gap, a film's efficiency would be 7.3%. With so indirect a gap a real film also absorbs with a phonon's help, as silicon does, and could be far more efficient."]}, "run_times": {"this_property": ["HSE06 single point with band energies (8 atoms, 100 k-points, bands at 1 k-point): 50 s on 16 vCPUs (AMD EPYC).", "HSE06 single point (8 atoms, 100 k-points): 4.4 min on 16 vCPUs (AMD EPYC).", "r²SCAN+rVV10 single point with independent-particle optics, 2 runs (8 atoms, 180 k-points): 28 s (1 k-point for the optics, 18 empty bands) and 2.3 min (41 empty bands) on 16 vCPUs (AMD EPYC).", "Together these used 2.1 vCPU-hours."]}}